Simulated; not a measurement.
{"formula": "Cs2LiScCl6", "space_group": "R-3m", "property": "lattice thermal conductivity", "of": {"temperature_K": 600}, "method": {"name": "the phonons' Boltzmann equation with three-phonon, four-phonon and isotope scattering, and wave-like tunnelling between branches, on forces from r²SCAN+rVV10", "program": "The DFT code, phono3py 4.13 and FourPhonon 1.3, with our own scripts for the force constants", "known_error": "In our tests near 300 K, some in PBEsol, crystals that were too anharmonic for this method or had imaginary modes came out at 0.3 to 4 times the measured value."}, "notes": ["An element's sites are numbered in the order in which the structure lists them.", "Wavevectors q are in the reciprocal axes of the conventional cell.", "The remaining notes are on the crystal's structure and ground state.", "The gap of a halide in r²SCAN+rVV10 is typically 25 to 35% too narrow, by our tests."], "caution": "Some of these results are doubtful; see the notes after them.", "values": {"conductivity_W_per_m_K": null}, "structure": {"cell": {"a": 7.224, "c": 35.647}, "sites": [["Cs", "6c", 0, 0, 0.1261], ["Cs", "6c", 0, 0, 0.2893], ["Li", "6c", 0, 0, 0.4109], ["Sc", "3a", 0, 0, 0], ["Sc", "3b", 0, 0, 0.5], ["Cl", "18h", 0.1588, 0.8412, 0.4583], ["Cl", "18h", 0.1627, 0.8373, 0.0401]], "relaxed_in": "r²SCAN+rVV10", "starting_structure": "a measured one from the Crystallography Open Database"}, "ground_state": {"method": "r²SCAN+rVV10", "program": "dft", "energy_above_hull_meV_per_atom": 0, "magnetic_order": "none"}, "notes_on_the_results": {"notes": ["The conductivity isn't settled, since in displacements as large as thermal motion's at 600 K the cubic forces are 33.2% of the harmonic ones, and we trust force constants of the lattice at rest only up to 30%. The fitted force constants give no imaginary phonon.", "Its phonons' widths are on average 19.5% of their frequencies, counting none as over 100%, where we trust this perturbation theory only up to 8%. Without four-phonon scattering, whose calculated rates are unsure once they are so high, the mean width would be 10.7%. The solution itself came to 0.46 W/(m K), as a mean over directions. That and the figures below may be far off, and count as no values. In our tests, crystals that were too anharmonic mostly came out at 0.4 to 0.9 times their measured conductivities, but CuI at 4 times. The force constants were fitted to the forces in 70 randomly displaced supercells, with Born charges found by perturbation theory with r²SCAN.", "By direction, the solution came to 0.45 W/(m K) in the plane of a and b, and 0.48 along c.", "The heat capacity is 1.52 MJ/(m³ K). In displacements as large as classical thermal motion's, the cubic forces are 33% of the harmonic ones. The strongest bonds set that figure, which says little of a loosely held atom. Over all the modes, most of which carry little heat, the phonons' widths are on average 19.5% of their frequencies, and would be 10.7% without four-phonon scattering. Four-phonon collisions make 23% of the scattering of those that carry the heat.", "Half of the heat is carried by phonons below 29 cm⁻¹, and nine tenths below 83, in a spectrum that reaches 366. Half is carried by free paths of over 5.0 nm, in modes that hold 0.55% of the heat capacity. Half is carried by phonons that are faster than 1.9 km/s, and half by those that live longer than 2.5 ps. These medians follow whichever modes still carry the heat, so more scattering can raise them.", "By frequency, in steps of 20 cm⁻¹ from zero, the shares of the heat are 27, 43, 15, 4, 3, 1, 0, 1, 1 and 0%, with 5% above 200. By branch, counted from the lowest at each wavevector, the first 6 carry 23, 27, 24, 3, 4 and 1%, and the other 54 together 18%.", "These are the 8 modes with the largest shares of the heat on this mesh of 441 wavevectors, each with its number of equivalent wavevectors, its frequency, speed and lifetime, and their joint share: branch 3 at q = (1/7, 0, 0), ×6, 27 cm⁻¹, 3.3 km/s, 4.1 ps, 5.0%; branch 3 at q = (0, 0, 1/3), ×2, 12 cm⁻¹, 3.8 km/s, 21 ps, 3.8%; branch 3 at q = (1/7, 0, 1/3), ×6, 29 cm⁻¹, 3.2 km/s, 3.7 ps, 3.8%; branch 2 at q = (1/7, 0, 0), ×6, 16 cm⁻¹, 2.0 km/s, 7.9 ps, 3.5%; branch 3 at q = (0, 1/7, 1/3), ×6, 28 cm⁻¹, 3.2 km/s, 3.3 ps, 3.3%; branch 2 at q = (0, 1/7, 1/3), ×6, 17 cm⁻¹, 2.1 km/s, 6.8 ps, 2.9%; branch 1 at q = (1/7, 0, 0), ×6, 15 cm⁻¹, 1.9 km/s, 6.8 ps, 2.8%; branch 1 at q = (0, 1/7, 1/3), ×6, 17 cm⁻¹, 2.0 km/s, 7.3 ps, 2.8%. The modes nearest Γ also stand for the longer waves that the mesh misses, so their shares, and those of the lowest frequencies, depend on the mesh. The four-phonon rates are sampled at random, so the lifetime and share of a mode that is scattered mostly that way can be far off.", "It would be 16% higher without four-phonon scattering, the same with one isotope of each element, and the same by relaxation times, which treat every collision as resisting the flow. Tunnelling between modes gives 56% of it, or 0.26 W/(m K), which is left out of the shares of the heat above. Our own correction for the longest sound waves, which phono3py's mesh samples poorly, gives 5% of the conductivity. In grains of 100 nm, whose walls scatter every phonon, it is 0.45 W/(m K), or 98% as much. That includes 0.26 W/(m K) of tunnelling, which was calculated again with the walls' scattering added to the modes' widths. Of the heat in those grains, tunnelling aside, half is carried below 29 cm⁻¹ and nine tenths below 89, and the lowest three branches carry 72%. With tunnelling, the conductivity within such a grain is 0.44 W/(m K) along a, 0.44 along b and 0.46 along c. Tunnelling isn't calculated again for the mean values without four-phonon scattering and with one isotope of each element, but is held at 0.26 W/(m K).", "By the fitted force constants, the lowest optical mode at Γ is 41 cm⁻¹, moving the atoms mostly perpendicular to c, with 63% of its kinetic energy on Cs (32% on Cs1 and 31% on Cs2) and 29% on Cl (15% on Cl2 and 14% on Cl1); and the lowest mode of the waves that double the cell, at q = (0, 0, 3/2), is 24 cm⁻¹, moving the atoms mostly perpendicular to c, with 53% of its kinetic energy on Cs (48% on Cs2) and 38% on Cl (35% on Cl2). Under 40 cm⁻¹ the fit can be off by tens of cm⁻¹, and can hide a weak instability. A mode can be low because its atoms are heavy, so these shares needn't show which atom is held most loosely.", "At 600 K its phonons are strongly damped. Heat then also shifts their frequencies, which is left out, and can change the value by a third or more.", "A separate calculation of its harmonic spectrum, by frozen waves, found no imaginary mode at its own wavevectors."]}, "run_times": {"this_property": ["Drawing of randomly displaced supercells: 2 s on 4 vCPUs (AMD EPYC).", "r²SCAN+rVV10 single point, 70 runs: from 7 s (60 atoms, 2 k-points) to 30 s (100 atoms, 6 k-points) on 16 vCPUs, summing to 14 min.", "r²SCAN+rVV10 single point, 4 runs (60 atoms, 1 k-point): 13 to 16 s each on 4 vCPUs (AMD EPYC), summing to 59 s.", "r²SCAN DFPT permittivity and Born charges with their ground state (20 atoms, 25 k-points, further k-points of its own for the field's response): 18 s on 16 vCPUs (AMD EPYC).", "phono3py and FourPhonon, phonon Boltzmann transport with three-phonon scattering and randomly sampled four-phonon processes, after a fit of force constants to given forces (20 atoms, 441 three-phonon q-points): 7.0 min on 16 vCPUs (AMD EPYC).", "Together these used 5.8 vCPU-hours."]}}